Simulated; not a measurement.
{"material": "amorphous SiO₂/largely crystalline HfO₂ with an oxide layer of 75% Gd and 25% Ba", "family": "dipole layers between amorphous silica and largely crystalline hafnia", "design": {"dopant": "Ba", "codopant": "Gd", "share": 75}, "added_cations_1e14_per_cm2": {"Ba": 1.81, "Gd": 5.44}, "method": "Learned potentials made this structure. NEP89 quenched the two films, and PET-MAD relaxed them, and then, with every mass set to 25 u, melted the middle of the stack at 5000 K, held it at 3200 K for 4.5 ps, cooled it to 1400 K in 9 ps and then to 100 K, and relaxed it. r²SCAN in VASP at 420 eV (PAW, Γ point, dipole correction) then relaxed it for up to 12 steps, towards 0.12 eV/Å. Atoms tagged 0 stayed where the potentials put them, and those tagged 2 moved as one body. A threshold shift is the vacuum step of a blank, which is the same stack with a layer of HfO₂, less this stack's. The learned potential is poor for open 4f shells, so it melted Y in place of Gd, and only the DFT relaxation tells the two apart. There Gd is trivalent, with its 4f electrons held in the core, so their levels are left out of the gap. Our DFT code has no PAW file of Eu, Gd or Yb with 4f in the core, so VASP calculated these cells. The undoped ones are our DFT code's.", "check_against_measurements": "This method missed its check: for six elements, differences between mean shifts were 0.32 V off, where 0.25 was allowed and predicting no change gives 0.44. That supports a large change's direction, and not its size. The other quantities are unchecked. No measured shift was compared for Ba. Measured with Gd alone, in other stacks: about −0.35 V from a cap of unknown dose, though +0.11 V without the gate's silicon overlayer (Caraveo-Frescas et al., Applied Physics Letters, 2012).", "limits": "There is no silicon channel, gate metal or fixed charge, and the layer was put at the interface by hand. The potentials have no explicit long-range electrostatics. PET-MAD's energies favour large dipoles more than r²SCAN's do, so it probably exaggerates differences between layers. The slab's free faces can set its gap. The melt's height is fixed by an assumed volume for each oxide, which the added thickness mostly repeats.", "note": "This is one small glass. Its step scatters from glass to glass by 0.6 to 1.2 V, depending on the layer, so only the mean of many is a prediction. A state's shares are of its weight inside VASP's PAW spheres, and another division would give other shares.", "zero_of_the_shifts": "The blank only adds HfO₂ to HfO₂, which should shift nothing, yet its vacuum step lies 0.26 ± 0.05 V from that of the stack with no layer, for an unknown cause. So the zero of these shifts is unsure by about that much, and those from the blank were mostly more negative than the measured ones.", "threshold_shift_of_all_cells_V": {"mean": -0.857, "standard_error": 0.074, "cells": 128, "mean_from_the_stack_with_no_layer": -0.592}, "r2SCAN": {"vacuum_step_hafnia_less_silica_eV": -1.093, "slab_gap_eV": 3.935, "highest_filled_state_shares": {"Si": 0.01, "O": 0.89, "Hf": 0.03, "Ba": 0.01, "Gd": 0.05}, "lowest_empty_state_shares": {"Si": 0.01, "O": 0.19, "Hf": 0.42, "Ba": 0.0, "Gd": 0.39}, "threshold_shift_V": -0.148, "largest_force_left_eV_per_angstrom": 0.113, "dopants": {"Ba": {"effective_coordination_number": 6.55, "oxygen_bond_angstrom": 2.796, "share_of_its_oxygens_on_Si": 0.38, "share_of_its_oxygens_on_Hf": 0.54}, "Gd": {"effective_coordination_number": 5.31, "oxygen_bond_angstrom": 2.326, "share_of_its_oxygens_on_Si": 0.5, "share_of_its_oxygens_on_Hf": 0.58}}, "Si_O_Si_bridges": 41, "oxygens_on_one_Si": 14, "O_O_bonds": 0}, "structure_from_the_learned_potentials": {"cell_angstrom": [10.5, 10.5, 29.0], "elements": "Si Si O O O O Si Si O Si Si Si O O Si O O O O O Si Si Si O Si Si O O Si Si O Si O O O O O Si Si O O O O O O O O O O O Si O Si O O O Si O O O Si O O O O O O O O Si Si O O O O O Hf Hf Hf O O O Hf O O O O O Hf O Hf O Hf O O O O Hf O O Hf O Hf Hf Hf O O Hf Hf O Hf O O O O O Hf O O O O O Hf Hf Hf O Hf O Hf O O O O O O Hf O O O O O Hf O Hf Ba Gd O O O O Gd Ba Gd O O O Gd Gd Gd O O O O", "tags": "1110111010001000001010101001111100010000111001100100101001011110011001011121111112121222212121211222122211121122221211122121211222111122222211211111111111111111111", "positions_angstrom": [[1.241, 7.729, 10.813], [8.064, 1.057, 8.982], [1.831, 6.474, 9.87], [2.651, 1.291, 7.045], [10.176, 7.802, 10.306], [9.256, 9.386, 12.118], [5.295, 5.499, 16.705], [8.625, 1.405, 5.936], [8.37, 6.913, 12.154], [2.862, 2.906, 6.976], [1.826, 6.92, 8.328], [10.411, 3.842, 5.886], [1.148, 7.344, 12.344], [6.499, 3.457, 7.209], [7.624, 4.631, 7.253], [4.256, 3.054, 6.054], [7.015, 5.874, 6.429], [8.949, 10.359, 5.513], [5.448, 5.494, 18.343], [7.37, 8.236, 5.387], [9.05, 0.494, 11.645], [3.783, 0.12, 7.083], [3.423, 3.21, 10.123], [3.461, 9.398, 6.052], [8.82, 8.066, 11.136], [7.291, 8.768, 8.594], [8.755, 1.414, 7.579], [8.433, 4.995, 13.85], [3.94, 9.881, 14.642], [8.435, 3.751, 9.854], [7.69, 1.031, 12.245], [4.59, 4.764, 12.436], [2.096, 7.242, 5.182], [6.136, 8.044, 7.704], [7.091, 1.838, 5.45], [10.459, 1.386, 11.796], [9.135, 4.276, 6.799], [0.604, 6.722, 5.67], [6.324, 7.329, 6.24], [3.176, 3.6, 8.434], [1.351, 0.734, 9.486], [5.445, 9.474, 14.189], [7.487, 2.433, 9.636], [7.843, 4.937, 8.817], [9.776, 2.42, 5.304], [7.603, 8.206, 10.076], [1.485, 8.622, 8.439], [1.421, 3.504, 6.469], [3.222, 7.095, 7.505], [9.977, 3.063, 9.754], [3.409, 7.758, 6.027], [8.639, 8.682, 7.634], [7.718, 5.424, 12.505], [4.869, 7.239, 5.518], [2.189, 9.086, 10.747], [10.0, 7.893, 5.405], [8.78, 8.806, 5.986], [4.347, 1.984, 10.582], [7.026, 10.352, 8.841], [8.349, 4.425, 11.317], [0.621, 1.955, 10.353], [5.121, 7.016, 16.149], [1.847, 2.981, 10.706], [5.224, 0.85, 6.858], [3.758, 9.966, 8.544], [4.817, 3.268, 13.024], [3.911, 4.585, 10.936], [0.204, 5.249, 5.049], [0.657, 6.54, 7.287], [2.224, 9.825, 9.268], [5.748, 2.313, 6.337], [9.143, 0.41, 10.005], [2.809, 0.441, 19.261], [6.341, 2.455, 20.355], [7.941, 2.497, 23.946], [4.08, 9.864, 16.335], [7.28, 2.721, 16.086], [6.723, 4.31, 19.462], [8.151, 8.076, 19.715], [0.138, 0.396, 15.406], [2.622, 1.808, 16.532], [2.691, 6.002, 23.939], [1.171, 7.601, 18.952], [10.383, 2.5, 23.888], [2.707, 8.801, 14.459], [7.943, 5.996, 23.941], [2.684, 9.501, 23.943], [10.336, 7.752, 21.932], [9.087, 7.749, 23.518], [0.885, 3.817, 17.933], [6.5, 9.497, 22.418], [1.114, 2.443, 20.35], [9.088, 0.746, 23.52], [1.101, 5.564, 19.961], [7.614, 4.243, 22.129], [7.824, 0.591, 17.015], [6.486, 4.632, 16.056], [3.835, 0.748, 23.518], [5.087, 0.747, 21.934], [7.616, 0.744, 22.132], [4.306, 1.603, 19.934], [5.087, 7.746, 21.932], [3.835, 7.75, 23.515], [3.837, 4.249, 23.52], [0.219, 0.681, 19.824], [9.237, 3.076, 15.96], [6.892, 2.842, 18.025], [1.251, 6.002, 22.412], [9.644, 9.998, 16.883], [6.759, 6.277, 20.335], [6.501, 5.996, 22.417], [7.615, 7.748, 22.13], [5.087, 4.247, 21.935], [10.338, 0.748, 21.933], [1.01, 9.32, 20.251], [10.384, 6.001, 23.886], [2.477, 0.072, 17.394], [8.584, 4.727, 19.084], [5.412, 0.653, 18.688], [2.365, 7.752, 22.124], [2.366, 0.751, 22.127], [9.106, 2.063, 19.676], [6.5, 2.494, 22.418], [0.611, 2.44, 16.213], [1.248, 9.501, 22.413], [9.714, 7.346, 18.747], [7.398, 0.97, 19.045], [10.379, 9.501, 23.888], [1.252, 2.5, 22.415], [2.69, 2.501, 23.944], [3.623, 0.809, 13.932], [6.706, 9.462, 20.34], [3.169, 6.866, 19.296], [0.468, 1.011, 17.855], [5.126, 9.497, 23.886], [9.088, 4.245, 23.516], [5.132, 2.497, 23.892], [5.133, 6.001, 23.892], [7.936, 9.497, 23.951], [2.366, 4.25, 22.129], [3.795, 4.776, 16.526], [10.294, 3.911, 19.702], [10.338, 4.246, 21.93], [2.638, 4.928, 18.5], [0.544, 4.765, 12.788], [5.494, 1.293, 12.592], [0.664, 6.88, 14.816], [9.004, 9.975, 19.101], [1.525, 3.477, 14.814], [6.086, 5.469, 12.367], [0.534, 8.744, 13.934], [9.296, 5.929, 16.288], [6.417, 8.988, 16.138], [5.94, 1.93, 14.94], [8.668, 8.663, 15.812], [6.914, 8.046, 18.19], [3.721, 2.916, 14.938], [2.768, 6.633, 15.292], [5.131, 7.587, 19.59], [3.762, 3.375, 19.26], [3.576, 5.42, 13.545], [1.077, 9.032, 17.432], [1.697, 6.364, 17.329]]}, "structure_after_r2SCAN": {"cell_angstrom": [10.5, 10.5, 29.0], "elements": "Si Si O O O O Si Si O Si Si Si O O Si O O O O O Si Si Si O Si Si O O Si Si O Si O O O O O Si Si O O O O O O O O O O O Si O Si O O O Si O O O Si O O O O O O O O Si Si O O O O O Hf Hf Hf O O O Hf O O O O O Hf O Hf O Hf O O O O Hf O O Hf O Hf Hf Hf O O Hf Hf O Hf O O O O O Hf O O O O O Hf Hf Hf O Hf O Hf O O O O O O Hf O O O O O Hf O Hf Ba Gd O O O O Gd Ba Gd O O O Gd Gd Gd O O O O", "tags": "1110111010001000001010101001111100010000111001100100101001011110011001011121111112121222212121211222122211121122221211122121211222111122222211211111111111111111111", "positions_angstrom": [[1.269, 7.669, 10.788], [8.088, 1.043, 8.985], [1.866, 6.428, 9.843], [2.651, 1.291, 7.045], [10.211, 7.758, 10.249], [9.355, 9.346, 12.057], [5.505, 5.266, 16.419], [8.625, 1.405, 5.936], [8.44, 6.906, 12.14], [2.862, 2.906, 6.976], [1.826, 6.92, 8.328], [10.411, 3.842, 5.886], [1.182, 7.204, 12.284], [6.499, 3.457, 7.209], [7.624, 4.631, 7.253], [4.256, 3.054, 6.054], [7.015, 5.874, 6.429], [8.949, 10.359, 5.513], [5.861, 5.263, 18.015], [7.37, 8.236, 5.387], [9.16, 0.452, 11.603], [3.783, 0.12, 7.083], [3.477, 3.153, 10.058], [3.461, 9.398, 6.052], [8.871, 8.038, 11.095], [7.291, 8.768, 8.594], [8.755, 1.414, 7.579], [8.513, 4.948, 13.807], [4.077, 9.672, 14.385], [8.499, 3.746, 9.822], [7.811, 0.975, 12.22], [4.781, 4.62, 12.315], [2.096, 7.242, 5.182], [6.136, 8.044, 7.704], [7.091, 1.838, 5.45], [10.531, 1.382, 11.738], [9.135, 4.276, 6.799], [0.604, 6.722, 5.67], [6.324, 7.329, 6.24], [3.176, 3.6, 8.434], [1.376, 0.713, 9.451], [5.537, 9.192, 13.851], [7.537, 2.423, 9.658], [7.843, 4.937, 8.817], [9.776, 2.42, 5.304], [7.622, 8.205, 10.072], [1.484, 8.613, 8.423], [1.421, 3.504, 6.469], [3.222, 7.095, 7.505], [10.036, 3.046, 9.683], [3.409, 7.758, 6.027], [8.639, 8.682, 7.634], [7.823, 5.4, 12.459], [4.869, 7.239, 5.518], [2.196, 9.042, 10.73], [10.0, 7.893, 5.405], [8.78, 8.806, 5.986], [4.358, 1.871, 10.422], [7.026, 10.352, 8.841], [8.492, 4.425, 11.277], [0.681, 1.953, 10.302], [5.426, 6.798, 15.891], [1.912, 2.961, 10.674], [5.224, 0.85, 6.858], [3.758, 9.966, 8.544], [5.124, 3.118, 12.833], [4.06, 4.488, 10.841], [0.204, 5.249, 5.049], [0.657, 6.54, 7.287], [2.232, 9.802, 9.264], [5.748, 2.313, 6.337], [9.189, 0.369, 9.961], [3.134, 0.195, 18.912], [6.631, 2.207, 20.052], [8.256, 2.255, 23.624], [4.318, 9.651, 16.072], [7.499, 2.433, 15.789], [7.017, 4.062, 19.176], [8.423, 7.84, 19.429], [0.407, 0.202, 15.21], [2.843, 1.616, 16.3], [3.006, 5.76, 23.618], [1.448, 7.361, 18.715], [10.698, 2.258, 23.567], [2.788, 8.653, 14.304], [8.258, 5.754, 23.619], [2.999, 9.259, 23.622], [10.651, 7.51, 21.61], [9.402, 7.507, 23.197], [1.105, 3.59, 17.68], [6.816, 9.255, 22.097], [1.413, 2.203, 20.048], [9.403, 0.504, 23.199], [1.369, 5.34, 19.727], [7.929, 4.002, 21.807], [8.095, 0.361, 16.759], [6.439, 4.194, 15.656], [4.15, 0.506, 23.197], [5.402, 0.505, 21.612], [7.931, 0.502, 21.811], [4.593, 1.37, 19.61], [5.402, 7.504, 21.61], [4.15, 7.508, 23.194], [4.152, 4.007, 23.198], [0.5, 0.452, 19.547], [9.457, 2.825, 15.662], [7.223, 2.637, 17.738], [1.566, 5.76, 22.091], [9.898, 9.808, 16.69], [7.07, 6.052, 20.029], [6.816, 5.754, 22.096], [7.93, 7.506, 21.809], [5.402, 4.005, 21.614], [10.653, 0.506, 21.611], [1.334, 9.12, 19.966], [10.699, 5.759, 23.564], [2.688, -0.147, 17.074], [8.874, 4.494, 18.826], [5.728, 0.433, 18.387], [2.68, 7.51, 21.803], [2.681, 0.509, 21.805], [9.393, 1.843, 19.412], [6.815, 2.252, 22.097], [0.843, 2.241, 15.962], [1.563, 9.259, 22.092], [10.002, 7.119, 18.541], [7.686, 0.746, 18.784], [10.694, 9.259, 23.566], [1.566, 2.258, 22.094], [3.005, 2.259, 23.623], [3.777, 0.627, 13.72], [7.017, 9.251, 20.034], [3.463, 6.573, 18.982], [0.72, 0.795, 17.596], [5.441, 9.255, 23.564], [9.403, 4.003, 23.194], [5.447, 2.255, 23.571], [5.448, 5.759, 23.57], [8.251, 9.255, 23.63], [2.681, 4.008, 21.807], [3.949, 4.653, 16.383], [10.555, 3.667, 19.447], [10.652, 4.004, 21.608], [2.854, 4.678, 18.242], [0.62, 4.621, 12.726], [5.576, 1.082, 12.32], [0.785, 6.595, 14.685], [9.303, 9.757, 18.839], [1.759, 3.313, 14.62], [6.207, 5.437, 12.246], [0.504, 8.561, 13.92], [9.496, 5.699, 16.19], [6.672, 8.849, 15.771], [6.16, 1.517, 14.753], [9.048, 8.517, 15.455], [7.271, 7.846, 17.851], [4.007, 2.777, 14.784], [2.902, 6.469, 15.104], [5.432, 7.37, 19.236], [4.064, 3.151, 18.95], [3.755, 5.175, 13.452], [1.308, 8.801, 17.186], [1.857, 6.138, 17.136]]}, "run_times": ["melt and quench of 2 cells with the learned potential PET-MAD, 64 runs (163 atoms): 2,073 to 5,103 s each on 4 vCPUs (AMD EPYC, Intel Xeon).", "r²SCAN relaxation in VASP, 128 runs (163 atoms): 1,079 to 4,768 s each on 16 vCPUs (AMD EPYC, Intel Xeon).", "HSE06 single point in VASP, 4 runs (163 atoms): 1,829 to 2,457 s each on 16 vCPUs (AMD EPYC, Intel Xeon)."]}